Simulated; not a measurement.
{"formula": "Tl3Bi3NpS8", "space_group": "R-3m", "property": "Bader charges", "method": {"name": "r²SCAN+rVV10, with Bader's analysis of the density", "program": "our DFT code", "known_error": "In our tests on over 100 crystals, our DFT code's and VASP's mean charges of an element differed by 0.01 e in the median, and by about 0.3 e at most, in perchlorates, where our DFT code's match a calculation with all the electrons."}, "notes": ["A Bader charge is not an oxidation state: in a salt it's usually smaller, and in an alloy it also counts how the atoms share the space.", "Our own script averages the atoms' charges, and gives any maximum of the density on a bond between two like atoms of a non-metal or metalloid to those atoms.", "The values leave out spin–orbit coupling.", "The remaining notes are on the crystal's structure and ground state.", "A partly filled 5f shell has several states in r²SCAN, and a calculation can end in one that is up to 0.1 eV per atom above the lowest, with another gap and another ranking of the magnetic orders.", "The ground state's moments on neptunium are the spins alone, without the orbital moments that spin–orbit coupling brings. The real moments on neptunium, and their order, may be quite different, or they may vanish.", "r²SCAN puts the filled 5f levels of neptunium too high and the empty ones too low, so the real gap may be much wider than r²SCAN's.", "The ground state's band edges weren't searched for again with spin–orbit coupling, so its gap with that may be too wide. The ground state's two gaps alone don't show whether spin–orbit coupling has inverted the bands.", "With spin–orbit coupling a gap in r²SCAN+rVV10 is usually too narrow, unless the bands are inverted, so it needn't be nearer the real one than the gap without.", "r²SCAN+rVV10 can choose the wrong magnetic order, or give one to a crystal that really has none."], "caution": "The crystal's structure or ground state is in some doubt; see the notes after the results.", "structure": {"cell": {"a": 8.119, "c": 22.254}, "sites": [["Tl", "9d", 0.5, 0, 0.5], ["Bi", "9e", 0.5, 0, 0], ["Np", "3a", 0, 0, 0], ["S", "6c", 0, 0, 0.2625], ["S", "18h", 0.1601, 0.8399, 0.0679]], "relaxed_in": "r²SCAN+rVV10", "starting_structure": "a calculated one from the Alexandria database"}, "values": {"mean_charges_e": {"Tl": 0.63, "Bi": 1.36, "Np": 2.01, "S": -1.0}, "mean_basin_volumes_Å3": {"Tl": 30.6, "Bi": 22.1, "Np": 19.2, "S": 29.5}}, "ground_state": {"method": "r²SCAN+rVV10", "program": "our DFT code", "energy_above_hull_meV_per_atom": 10, "magnetic_order": "antiferromagnetic", "kind_of_order_is_decided_in_this_method": false}, "notes_on_the_results": {"notes": ["The basins leave out 2% of the cell, where the density is under 0.001 electrons per bohr³.", "The remaining notes are on the crystal's structure and ground state.", "Its orders lie further apart than couplings of spins could put them, mostly by their fillings of the 5f orbitals, so the order is in doubt."]}, "run_times": {"this_property": ["Our DFT code, r²SCAN+rVV10 single point with Bader charges (30 atoms, 50 k-points, spin-polarised): 51 s on 16 vCPUs (AMD EPYC)."]}}